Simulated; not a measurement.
{"formula": "V5Sb4", "space_group": "I4/m", "property": "surface energy and work function", "of": {"face": "(1 0 0)", "termination": "Sb, with V at 0.90 Å beneath it as cut"}, "method": {"name": "r²SCAN on a slab", "program": "dft", "known_error": "In our r²SCAN tests on four faces of Fe and Ni, work functions were 0.25 to 1.0 eV too low, and Fe's mean surface energy matched measurement; other magnets' are untested."}, "notes": ["Those differ slightly, which adds to the error of any difference between the runs, and can by itself fail a check.", "The slab was started in the crystal's magnetic order, and no other was tried at the face.", "The surface stress is rough: in our test on one face of a metal, it went from 0.8 to 1.9 N/m with the mesh and the thickness.", "The moments are sizes, for each element's outermost atoms, however deep those lie. Each is within a sphere whose radius is about 0.4 of its atom's shortest bond, so a change in that bond at the face changes the value by that alone.", "The cut isn't flat, but goes round some atoms.", "The cut breaks 11.1 V–Sb (2.72 Å) bonds per nm², for the two new faces together.", "The slab is bare and stoichiometric. A learned potential (PET-OMat) chose its cut and starting positions, from which r²SCAN relaxed it. A reconstruction may have been missed, and no other thickness was tried.", "The values leave out spin–orbit coupling.", "The remaining notes are on the crystal's structure and ground state.", "r²SCAN can give a metal moments that are too large, or that the real one lacks, and can choose the wrong order.", "r²SCAN's large moments on V made several metals' volumes over 5% too large in our tests."], "caution": "The crystal's structure or ground state is in some doubt; see the notes after the results.", "values": {"surface_energy_J_per_m2": 0.77, "work_function_eV": 4.57, "tensile_surface_stress_averaged_over_directions_N_per_m": 0.9, "outer_atoms_move_out_from_slab_middle_A": {"Sb": 0.04}, "moment_within_spheres_of_topmost_atoms_μB": {"V": 2.0}, "their_moment_within_spheres_in_the_crystal_μB": {"V": 1.86}}, "structure": {"cell": {"a": 10.223, "c": 3.531}, "sites": [["V", "2a", 0, 0, 0], ["V", "8h", 0.31, 0.3916, 0], ["Sb", "8h", 0.0695, 0.2779, 0]], "relaxed_in": "r²SCAN", "starting_structure": "a calculated one from the Materials Project", "slab": {"atoms": 27, "thickness_A": 15.3, "surface_cell": {"a": 3.53, "b": 10.22, "gamma": 90.0}}}, "ground_state": {"method": "r²SCAN", "program": "dft", "energy_above_hull_meV_per_atom": 65, "magnetic_order": "ferrimagnetic"}, "notes_on_the_results": {"notes": ["The remaining notes are on the crystal's structure and ground state.", "Against the structure on which the magnetic orders were first compared, the lowest one's relaxation strains the crystal by up to 2.4% and shifts atoms by up to 0.08 Å."]}, "run_times": {"this_property": ["The learned potential PET-OMat, first guess at the structure, which DFT may not use (9 atoms): 13 s on 4 vCPUs (AMD EPYC).", "The learned potential PET-OMat, screening and relaxations of candidate slabs, 3 runs (at most 96 atoms): from 44 s (1 face) to 4.1 min (14 faces) on 16 vCPUs (AMD EPYC), summing to 5.8 min.", "r²SCAN relaxation in a fixed cell, 2 runs (spin-polarised, cell with vacuum): 57 s (18 atoms, 55 k-points, 5 steps) and 2.4 min (27 atoms, 44 k-points, 8 steps) on 16 vCPUs (AMD EPYC).", "r²SCAN single point, 6 runs (spin-polarised): from 62 s (9 atoms, 1,152 k-points) to 3.1 min (36 atoms, 64 k-points, cell with vacuum) on 16 vCPUs (AMD EPYC), summing to 9.8 min.", "r²SCAN relaxation in a fixed cell (36 atoms, 33 k-points, spin-polarised, cell with vacuum, 5 steps): 27 min on 16 vCPUs (AMD EPYC).", "Together these used 12 vCPU-hours.", "These runs were for 3 cuts of its faces together."]}}